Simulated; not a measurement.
{"series": "an adatom's exchange into the top layer, as the dopant changes (its sublattice: anion sites; crystal: GaAs; face: (110); cover: none)", "what_changes": "the dopant", "about": "These values are gathered from the members' own records, and the series may have further members that aren't given here. A pair of members is compared in the methods that have both. The methods disagree on it if two put it in opposite orders, each by more than any stated margin, and it's otherwise too close to tell if one is within that margin. Signs are counted likewise. A percentage is null where the mean size is within the margin. Agreement between methods doesn't show that they're right.", "quantities": [{"quantity": "the barrier from the lowest earlier minimum on the surface to the saddle, in eV"}, {"quantity": "the largest rise on the whole way from the reactants to the products, any desorption included, in eV"}, {"quantity": "the reaction energy, in eV", "methods_and_checks": ["Plane-wave PAW DFT on slabs in the DFT code, with no zero-point terms. A learned potential proposed the structures, r²SCAN+rVV10 converged them, and any other method is a single point on those. This sort of step hasn't been checked against measurements. Where 17 of our saddles' energies from the gas were set against experiments, mostly for small molecules on silicon and metals, r²SCAN+rVV10 was off by 0.38 eV on average (70% of their mean size), and too low in 16. On the same structures the error was 0.30 eV (55%) in rev-vdW-DF2, 0.28 eV (51%) in RPBE. RPBE has no dispersion term, so can put a state that dispersion binds, as it does a large adsorbed molecule, far too high. The methods' agreement is therefore also counted without it."], "members": [{"member": "Bi", "note": "Its own record lists a doubt. ", "r²SCAN+rVV10": 0.73, "HSE06-D3(BJ)": 0.7, "rev-vdW-DF2": 0.61, "RPBE": 0.66}, {"member": "N", "r²SCAN+rVV10": -0.7, "HSE06-D3(BJ)": -0.66, "rev-vdW-DF2": -0.69, "RPBE": -0.71}, {"member": "P", "r²SCAN+rVV10": -0.05, "HSE06-D3(BJ)": -0.05, "rev-vdW-DF2": -0.22, "RPBE": -0.2}, {"member": "Sb", "note": "Its own record lists a doubt. ", "r²SCAN+rVV10": 0.44, "HSE06-D3(BJ)": 0.45, "rev-vdW-DF2": 0.46, "RPBE": 0.47}, {"member": "Te", "r²SCAN+rVV10": 0.12, "HSE06-D3(BJ)": 0.1, "rev-vdW-DF2": 0.07, "RPBE": 0.08}], "agreement": {"margin": 0.03, "all methods but RPBE": {"on_each_member's_sign": {"agree": 5, "disagree": 0}, "on_each_pair's_order": {"agree": 10, "disagree": 0}}, "all methods": {"on_each_member's_sign": {"agree": 5, "disagree": 0}, "on_each_pair's_order": {"agree": 10, "disagree": 0}}, "HSE06-D3(BJ) against r²SCAN+rVV10": {"on_each_member's_sign": {"agree": 5, "disagree": 0}, "on_each_pair's_order": {"agree": 10, "disagree": 0}, "mean_difference": 0.0, "mean_absolute_difference_as_percent_of_the_mean_size": 4.9, "mean_absolute_difference_in_changes_between_members_as_percent_of_their_mean_size": 5.1}, "rev-vdW-DF2 against r²SCAN+rVV10": {"on_each_member's_sign": {"agree": 5, "disagree": 0}, "on_each_pair's_order": {"agree": 10, "disagree": 0}, "mean_difference": -0.062, "mean_absolute_difference_as_percent_of_the_mean_size": 18.1, "mean_absolute_difference_in_changes_between_members_as_percent_of_their_mean_size": 15.2}, "RPBE against r²SCAN+rVV10": {"on_each_member's_sign": {"agree": 5, "disagree": 0}, "on_each_pair's_order": {"agree": 10, "disagree": 0}, "mean_difference": -0.048, "mean_absolute_difference_as_percent_of_the_mean_size": 14.7, "mean_absolute_difference_in_changes_between_members_as_percent_of_their_mean_size": 12.5}}}]}